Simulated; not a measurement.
{"fragment": "AlH3F", "formula": "AlH3F", "face": "Ir(111)", "about": "Part of a network of reactions for the thermal atomic layer deposition of Ir on itself. The slab was cut from the crystal at rev-vdW-DF2's lattice (a = 3.859 Å), and is 11.1 Å thick, with its lowest 67% of atoms held. In rev-vdW-DF2's tests of this slab with Cl, CO and an adatom, a finer k-mesh than the energies' moved an energy of adsorption by up to 0.02 eV (1.0%), a wider cell (where the site was the same) by 0.05 eV (2.3%), and more held layers by 0.06 eV (2.9%), where the percentages are of those energies' mean size.", "method": "Plane-wave PAW DFT. rev-vdW-DF2 made the structures and vibrations, from starts that learned potentials proposed, and r²SCAN+rVV10, optB88-vdW and RPBE are single points on those structures. optB88-vdW is close kin to rev-vdW-DF2, so their agreement shows little, and RPBE has no dispersion, so it binds large fragments too weakly. A star marks what is adsorbed. Each fragment is alone in its cell on a clean face, where a film that grows is crowded and rough. Energies are electronic, with no zero-point energy unless they say so. The slab is Ir96, with its lowest 64 atoms held, in a cell of 1.03 nm² by 27.5 Å, with a dipole correction. Its k-mesh is 2×2 shifted for structures and 3×3 shifted for energies, which are extrapolated from a Gaussian smearing of 0.2 eV. Each energy had a search for lower electronic states. rev-vdW-DF2's also tested for a magnet, and the other methods have spin only where it found one. Free molecules and solids were relaxed in rev-vdW-DF2 too, in cells and meshes of their own, and each method has one cutoff for them and the slab. Atoms count as bonded within 1.22 times the sum of their covalent radii plus 0.1 Å, and hollows of different stacking aren't told apart. Wavenumbers are with the slab held still, so by the reduced mass the stretch of a bond to one of its atoms is too low, by up to about half where that atom is much the lighter.", "search": "The learned potential PET-MAD relaxed 40 starts, which were made by docking it at random sites. Another learned potential relaxed 96 more starts. DFT relaxed 2 of the proposed structures.", "known_errors": ["Against 9 binding energies of H, O and small molecules on Ru, Rh and Ir, derived from measurements, the mean absolute error was 0.33 eV (29% of the mean size) in rev-vdW-DF2, 0.49 (43%) in r²SCAN+rVV10, 0.33 (29%) in optB88-vdW and 0.29 (25%) in RPBE. In rev-vdW-DF2, all of them were too strong. RPBE's error is mostly that of NH₃ and two alkanes, which it binds too weakly or not at all. In rev-vdW-DF2, 7 differences between them of over 0.2 eV (0.61 on average) were 25% off, and 100% had the right sign. So rev-vdW-DF2 missed our pass mark (0.2 eV and 25%, with differences under 50% off and 85% right in sign). Trends between faces are barely tested. No measured case had a halogen, a precursor or a large ligand, or was on Mo or a compound.", "In all 26 whole reactions that were checked against tabulated enthalpies (of metal halides, carbonyls and RuO₄), all four methods put the way from the gaseous precursor to the film too far uphill, by a mean 1.6 to 1.9 eV a molecule (47% to 57% of the mean size). Their spread doesn't show this error, and how it's shared among the steps is unknown.", "A random 75 early fragments were searched again, about three times as hard and from another seed. In rev-vdW-DF2 that found a state over 0.1 eV lower (3% of a mean formation energy) in 6 of them, by at most 0.8 eV. The larger ones among them had had about 50 to 65 starts on PET-MAD, where later ones have 112."], "first_starts_that_became_something_else_on_PET-MAD": {"AlHF* + 2 H*": 19, "AlF* + 3 H*": 19, "AlH* + F* + 2 H*": 1, "AlF* + H2* + H*": 1}, "formation_energy_eV": {"reaction": "Al(solid) + HF(g) + H2(g) → AlH3F*", "rev-vdW-DF2": -5.02, "r²SCAN+rVV10": -5.74, "optB88-vdW": -5.04, "RPBE": -4.28, "range": "1.46 eV, 29% of their mean size (0.72 eV without RPBE)", "signs": "agree"}, "in_rev-vdW-DF2": {"bonded": "Al to 3 Ir; H to 1 Ir (×3)", "bonds_to_the_slab_Å": {"Al1–Ir(s)": [2.47, 2.48, 2.48], "H3–Ir(s)": [1.63], "H4–Ir(s)": [1.63], "H5–Ir(s)": [1.63]}, "own_bonds_Å": {"Al1–F2": 1.65}, "bader_charge_e": 0.91, "bader_charges_e": {"Al1": 2.32, "F2": -0.86, "H3": -0.18, "H4": -0.19, "H5": -0.19}, "work_function_eV": {"clean": 5.75, "with_it": 5.85}, "d_band_centre_of_the_bonded_atoms_when_clean_eV": -2.13, "largest_move_of_a_slab_atom_Å": 0.16, "wavenumbers_cm-1": "97 98 224 226 272 362 369 384 639 658 663 846 1986 1989 1997", "poses_and_their_eV_above_it_on_the_structures_mesh": [["Al to 3 Ir; H to 1 Ir (×3)", 0.0], ["Al to 3 Ir; H to 1 Ir (×3)", 0.08]], "structure_Å": "Al1 0.00 0.00 1.96; F2 0.00 0.00 3.61; H3 1.75 -1.01 1.72; H4 -0.01 2.02 1.72; H5 -1.75 -1.00 1.72; Ir(s) -1.45 -0.82 0.12; Ir(s) -0.01 1.67 0.12; Ir(s) 1.44 -0.83 0.13"}, "run_times": ["a search for a fragment's poses with the learned potential PET-MAD (101 atoms): 188 s on 16 vCPUs (AMD EPYC).", "relaxations with a learned potential, and not DFT (101 atoms): 23 s on one shared H100.", "rev-vdW-DF2 relaxation of a slab, 3 runs (96 to 101 atoms): 58 to 205 s each on 16 vCPUs (AMD EPYC, Intel Xeon).", "rev-vdW-DF2 single point on a slab, with a search for lower electronic states, 3 runs (96 to 101 atoms): 30 to 649 s each on 16 vCPUs (AMD EPYC, Intel Xeon).", "r²SCAN+rVV10 single point on a slab, with a search for lower electronic states, 2 runs (96 to 101 atoms): 206 to 289 s each on 16 vCPUs (AMD EPYC, Intel Xeon).", "optB88-vdW single point on a slab, with a search for lower electronic states, 2 runs (96 to 101 atoms): 52 to 63 s each on 16 vCPUs (AMD EPYC).", "RPBE single point on a slab, with a search for lower electronic states, 2 runs (96 to 101 atoms): 39 to 53 s each on 16 vCPUs (AMD EPYC).", "rev-vdW-DF2 force constants of an adsorbate by finite differences in the DFT code (101 atoms): 789 s on 16 vCPUs (Intel Xeon)."]}